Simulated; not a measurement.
{"formula": "RbKAs2S4", "space_group": "C2", "property": "Bader charges", "method": {"name": "r²SCAN+rVV10, with Bader's analysis of the density", "program": "our DFT code", "known_error": "In our tests on over 100 crystals, our DFT code's and VASP's mean charges of an element differed by 0.01 e in the median, and by about 0.3 e at most, in perchlorates, where our DFT code's match a calculation with all the electrons."}, "notes": ["A Bader charge is not an oxidation state: in a salt it's usually smaller, and in an alloy it also counts how the atoms share the space.", "Our own script averages the atoms' charges, and gives any maximum of the density on a bond between two like atoms of a non-metal or metalloid to those atoms.", "The remaining notes are on the crystal's structure and ground state.", "The gap in r²SCAN+rVV10 is typically 20 to 30% too narrow, by our tests."], "values": {"mean_charges_e": {"Rb": 0.82, "K": 0.84, "As": 0.85, "S": -0.84}, "mean_basin_volumes_Å3": {"Rb": 27.9, "K": 22.8, "As": 23.6, "S": 33.2}}, "structure": {"cell": {"a": 8.429, "b": 9.695, "c": 6.498, "beta": 118.7}, "sites": [["Rb", "2a", 0, 0, 0], ["K", "2b", 0, 0.6909, 0.5], ["As", "2a", 0, 0.4158, 0], ["As", "2b", 0, 0.2736, 0.5], ["S", "4c", 0.196, 0.4126, 0.4579], ["S", "4c", 0.1977, 0.2773, 0.9606]], "relaxed_in": "r²SCAN+rVV10", "starting_structure": "a calculated one from the Open Quantum Materials Database"}, "ground_state": {"method": "r²SCAN+rVV10", "program": "our DFT code", "energy_above_hull_meV_per_atom": 44, "magnetic_order": "none"}, "run_times": {"this_property": ["Our DFT code, r²SCAN+rVV10 single point with Bader charges (8 atoms, 175 k-points): 30 s on 4 vCPUs (Intel Xeon)."]}}